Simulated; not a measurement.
{"property": "XPS core-level shifts at a defect", "host": "cubic BN", "formula": "BN", "space_group": "F-43m", "defect": "C on a site of B next to C on a site of N", "symbol": "C_B–C_N(0)", "charge": 0, "series": ["Core-level shifts of C in cubic BN", "Core-level shifts of the host's atoms around a guest on a site of B next to C on a site of N in cubic BN"], "method": "Every value is calculated by DFT, and not measured, in the plane-wave PAW program VASP 6.6.1. The cell has 216 sites, on a lattice from r²SCAN in our DFT code, with one mean-value k-point, a cutoff of 410 eV and the PAW files B_GW, C and N. The start is the lowest state of this charge in an earlier search of many sites, shapes and spins, in r²SCAN and HSE06. Its relaxation is in the meta-GGA r²SCAN, as a closed shell. That state's bonds, charges and core levels are used to choose at most three atoms, within 5.5 Å of the defect. On that structure, r²SCAN, the screened hybrid HSE06 and the GGA PBEsol give each one's binding energy as the difference of two total energies (ΔSCF), without and with a whole core hole. Its electron leaves the cell, the valence electrons relax, and the atoms and the other core electrons are held. The hole has no spin, and there is no spin–orbit coupling. Such an energy holds a constant of the PAW file, so only its shift is given, from a reference in the same supercell. Our own code aligns each cell with the perfect one by its far atoms' core levels, and takes out the potential of a charged defect's images, as Kumagai and Oba's point charges (Phys. Rev. B 89, 195205) in the crystal's calculated static permittivity. Bader charges are from critic2, with the smooth valence density summed in the whole density's basins, so they can differ from all-electron ones. The warm-ups start from neutral atoms' density, which in a charged cell draws a harmless warning from VASP's mixer (BRMIX).", "definitions": "A positive shift is to a higher binding energy. It's that between two peaks of one sample, with one Fermi level, in the limit of few defects. A defect that moves the Fermi level also moves all the peaks together, which isn't counted. A charged defect's own potential is counted, with no screening by free carriers or by a nearby defect of the other sign. The initial-state part is from the Kohn–Sham core level in the ground state, and the screening part is the rest, which is negative where the electrons screen the hole better than at the reference. The final state is the one that an SCF with a closed shell reached, and there are no satellites, widths or intensities. Few atoms lie beside a dilute defect, so a shift doesn't show that its peak could be seen. A small v is a vacancy.", "lab_check": "This method missed its lab check, whose mark was a mean miss of 25%. On 36 shifts of a host's atom with one or two known bonds changed, r²SCAN's mean miss was 0.63 eV, or 56% of the measured shifts' mean size (59% in HSE06 and 52% in PBEsol). Of the 34 that were measured at 0.3 eV or more, it gave 33 the right sign and 1 almost no shift, but it gave the smaller shift of Si–H in silicon the wrong sign. All are lines of O, C, Si, Ge or As, so no metal's line was checked, and none was measured at a lone defect in a bulk crystal. They are of the same bond at a surface, at an interface or in a film, where its strain, screening and charge differ. Our shift was too large in 13 of the 14 where our defect was charged (mostly O–H), and too small in 15 of the 22 where it was neutral. On 6 shifts between two forms of a guest, mostly in heavily doped or implanted samples, r²SCAN's mean miss was 2.55 eV (89%), with every sign right. Most of that miss is from two shifts in SiO₂ between forms of opposite charge, which it made about 2.5 times too large.", "known_error": "In our tests in r²SCAN, a cell about twice as large moved 35 shifts at 16 charged defects by a mean 0.02 eV (1.5% of their mean size) and at most 0.08, and 12 shifts at 6 neutral ones by a mean 0.04 eV (6%) and at most 0.15, at a deep defect in silicon. A cutoff of 600 eV with harder PAW files for the light elements moved 20 shifts by a mean 0.01 eV (0.7%). Like atoms' core levels in the perfect cells differ by up to 0.04 eV, and mostly by under 0.01, so a shift of under 0.1 eV means little. Searching 61 defects again, with three times the random moves, found a lower state at 7 of their 183 stable charges (4%).", "notes": ["In our test on one pair of gas molecules, the frozen core of this PAW file for B made the B 1s shift 7% larger than all-electron ΔSCF's in PySCF."], "lines": [{"line": "C 1s", "atom": "C1", "which": "the defect's own C", "neighbours_in_r²SCAN": "1 C at 1.50 Å and 3 B at 1.58 Å", "against": "the line of C_N(-1) in the same crystal", "shift_eV": {"r²SCAN": 2.08, "HSE06": 2.11, "PBEsol": 2.04}, "agreement_between_methods": "The three methods agree on the sign. They span 0.07 eV, or 3% of their mean size.", "parts_in_r²SCAN_eV": {"initial_state": 2.12, "screening": -0.04}, "alignment_and_images_included_in_r²SCAN_eV": 0.53, "reference_sites_in_r²SCAN": [{"neighbours": "4 B at 1.55 Å", "Bader_charge_e": -2.47}]}, {"line": "C 1s", "atom": "C2", "which": "the defect's own C", "neighbours_in_r²SCAN": "1 C at 1.50 Å and 3 N at 1.53 Å", "against": "the line of C_N(-1) in the same crystal", "shift_eV": {"r²SCAN": 7.67, "HSE06": 7.84, "PBEsol": 7.4}, "agreement_between_methods": "The three methods agree on the sign. They span 0.44 eV, or 6% of their mean size.", "parts_in_r²SCAN_eV": {"initial_state": 7.92, "screening": -0.25}, "alignment_and_images_included_in_r²SCAN_eV": 0.53, "reference_sites_in_r²SCAN": [{"neighbours": "4 B at 1.55 Å", "Bader_charge_e": -2.47}]}, {"line": "B 1s", "atom": "B6", "which": "the B whose bonds the defect changes most, or one of several such, which is on or near a site of its own, 1.6 Å from the nearest part of the defect", "neighbours_in_r²SCAN": "3 N at 1.57 to 1.58 Å and 1 C at 1.58 Å", "against": "the line of B in the perfect crystal", "shift_eV": {"r²SCAN": -1.16, "HSE06": -1.17, "PBEsol": -1.1}, "agreement_between_methods": "The three methods agree on the sign. They span 0.07 eV, or 6% of their mean size.", "parts_in_r²SCAN_eV": {"initial_state": -1.03, "screening": -0.13}, "alignment_and_images_included_in_r²SCAN_eV": 0.0, "reference_sites_in_r²SCAN": [{"neighbours": "4 N at 1.56 Å", "Bader_charge_e": 2.19}]}], "structure_in_r²SCAN": {"shape": "One C lies on a 4-fold site of N, with 1 C at 1.50 Å and 3 B at 1.58 Å. One C lies on a 4-fold site of B, with 1 C at 1.50 Å and 3 N at 1.53 Å. Those two atoms are 1.50 Å apart.", "largest_force_eV_per_Å": 0.01, "triplet_above_the_closed_shell_at_this_structure_and_k_point_eV": 5.48, "nearest_and_most_shifted_atoms": {"columns": "atom, x, y and z (Å from the defect's middle), and initial-state shift (eV; B 1s, C 1s and N 1s) from its own site in the perfect crystal, or for one of the defect's own atoms from its reference", "rows": ["C1 0.432 -0.432 -0.432 +2.12", "C2 -0.432 0.432 0.432 +7.92", "N3 0.429 1.326 1.326 +1.06", "N4 -1.325 1.325 -0.429 +1.06", "N5 -1.325 -0.429 1.326 +1.06", "B6 1.359 -1.358 0.449 -1.03", "B7 -0.449 -1.358 -1.359 -1.03", "B8 1.359 0.449 -1.358 -1.03", "B9 -2.245 0.422 -1.371 +0.16", "B10 -0.422 -1.371 2.245 +0.16", "B11 -2.245 -1.370 0.422 +0.16", "B12 -0.422 2.245 -1.371 +0.16", "B13 1.371 0.422 2.245 +0.16", "B14 1.371 2.245 0.422 +0.16", "B15 -2.249 0.455 2.249 +0.18", "B16 -0.454 2.249 2.249 +0.19", "N17 0.459 -2.269 -2.269 -0.20", "N18 2.269 -2.269 -0.459 -0.20"]}, "references": {"C_N(-1)": "One C lies on a 4-fold site of N, with 4 B at 1.55 Å."}, "primitive_cell_Å": ["1.8049 -1.8049 0.0000", "-1.8049 0.0000 -1.8049", "1.8049 1.8049 0.0000"], "supercell_matrix": [[-3, 0, 3], [-3, 0, -3], [-3, -6, -3]], "nearest_image_Å": 10.8}, "run_times": ["r²SCAN relaxation in VASP, with core levels and a triplet's single point, 2 runs (216 atoms): 318 to 370 s each on 16 vCPUs (AMD EPYC).", "r²SCAN relaxation of the perfect cell in VASP, with core levels (216 atoms): 154 s on 16 vCPUs (AMD EPYC).", "r²SCAN single point in VASP, and its Bader charges in critic2, 3 runs (216 atoms): 117 to 168 s each on 16 vCPUs (AMD EPYC, Intel Xeon).", "r²SCAN single points without a core hole and with each, in VASP, from a semilocal warm-up, 4 runs (216 atoms): 161 to 597 s each on 16 vCPUs (AMD EPYC).", "HSE06 single point without a core hole, in VASP, from a semilocal warm-up, 3 runs (216 atoms): 381 to 555 s each on 16 vCPUs (Intel Xeon).", "HSE06 single point with a core hole, in VASP, from a semilocal warm-up, 6 runs (216 atoms): 319 to 1,635 s each on 16 vCPUs (AMD EPYC, Intel Xeon).", "PBEsol single points without a core hole and with each, in VASP, from a semilocal warm-up, 4 runs (216 atoms): 101 to 168 s each on 16 vCPUs (AMD EPYC, Intel Xeon).", "PBEsol single point without a core hole, in VASP, from a semilocal warm-up (216 atoms): 150 s on 16 vCPUs (AMD EPYC)."]}